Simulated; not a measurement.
{"formula": "Mg5Te4Se", "space_group": "P3m1", "property": "lattice thermal conductivity", "of": {"temperature_K": 300}, "method": {"name": "the phonons' Boltzmann equation with three-phonon, four-phonon and isotope scattering, and wave-like tunnelling between branches, on forces from r²SCAN+rVV10", "program": "The DFT code, phono3py 4.13 and FourPhonon 1.3, with our own scripts for the force constants", "known_error": "In our test of r²SCAN near 300 K on 44 crystals that are bonded in three dimensions, it lay typically 13% above single crystals' measured values and 50% above polycrystals', and one in ten was off by a factor of 2."}, "notes": ["Te and Se are ordered here on sites with like surroundings, over which a real sample may mix them at random. The conductivity is the ordered model's. Scattering by disorder is left out, so the disordered alloy's may be several times lower, above all where it mixes unlike masses.", "The conductivity is a mean over directions, for the perfect lattice as it is at 0 K, whether or not that survives to this temperature.", "The force constants were fitted to the forces in 70 randomly displaced supercells, with Born charges found by perturbation theory with r²SCAN.", "The strongest bonds set the cubic forces' share, which says little of a loosely held atom.", "The carriers' medians are weighted by the heat that each mode carries, and that of the free path needn't be the product of the other two. These medians follow whichever modes still carry the heat, so more scattering can raise them.", "Branches are counted from the lowest at each wavevector.", "The phonons' mesh has 363 wavevectors, and a listed mode's share of the heat is that of all its equivalent wavevectors together. The modes nearest Γ also stand for the longer waves that the mesh misses, so their shares, and those of the lowest frequencies, depend on the mesh. The four-phonon rates are sampled at random, so the lifetime and share of a mode that is scattered mostly that way can be far off.", "Tunnelling between branches is in the conductivity, and is left out of the shares of the heat and of the medians.", "The grains' walls are taken to scatter every phonon. The values by axis within one grain have the bulk crystal's tunnelling.", "An element's sites are numbered in the order in which the structure lists them.", "Wavevectors q are in the reciprocal axes of the conventional cell.", "The values leave out spin–orbit coupling.", "The remaining notes are on the crystal's structure and ground state.", "The gap in r²SCAN+rVV10 is typically 20 to 30% too narrow, by our tests.", "With spin–orbit coupling a gap in r²SCAN+rVV10 is usually too narrow, so it needn't be nearer the real one than the gap without."], "caution": "Some of these results are doubtful; see the notes after them.", "structure": {"cell": {"a": 4.49, "c": 36.491}, "sites": [["Mg", "1a", 0, 0, 0], ["Mg", "1a", 0, 0, 0.1911], ["Mg", "1a", 0, 0, 0.3821], ["Mg", "1a", 0, 0, 0.5881], ["Mg", "1a", 0, 0, 0.794], ["Mg", "1b", "1/3", "2/3", 0.0878], ["Mg", "1b", "1/3", "2/3", 0.2788], ["Mg", "1b", "1/3", "2/3", 0.4851], ["Mg", "1b", "1/3", "2/3", 0.691], ["Mg", "1b", "1/3", "2/3", 0.897], ["Te", "1a", 0, 0, 0.1145], ["Te", "1a", 0, 0, 0.3056], ["Te", "1a", 0, 0, 0.5115], ["Te", "1a", 0, 0, 0.7175], ["Te", "1a", 0, 0, 0.9234], ["Te", "1b", "1/3", "2/3", 0.4085], ["Te", "1b", "1/3", "2/3", 0.6145], ["Te", "1b", "1/3", "2/3", 0.8205], ["Se", "1b", "1/3", "2/3", 0.0175], ["Se", "1b", "1/3", "2/3", 0.2086]], "relaxed_in": "r²SCAN+rVV10", "starting_structure": "a calculated one from the Alexandria database"}, "values": {"conductivity_W_per_m_K": 7.5, "conductivity_by_axis_W_per_m_K": {"a": 8.8, "b": 8.8, "c": 5.0}, "isotopically_pure_conductivity_W_per_m_K": 7.8, "conductivity_in_100_nm_grains_W_per_m_K": 4.0, "conductivity_by_axis_within_one_100_nm_grain_W_per_m_K": {"a": 4.9, "b": 4.9, "c": 2.0}, "frequency_below_which_heat_is_carried_in_100_nm_grains_cm-1": {"50%": 53, "90%": 92}, "percent_of_heat_by_the_lowest_three_branches_in_100_nm_grains": 14, "lattice_thermal_diffusivity_mm2_per_s": 6.2, "isochoric_heat_capacity_MJ_per_m3_K": 1.22, "heat_carriers": {"median_free_path_nm": 74, "median_speed_km_per_s": 1.7, "median_lifetime_ps": 41, "percent_of_heat_capacity_that_carries_half_the_heat": 2.0}, "frequency_below_which_heat_is_carried_cm-1": {"50%": 38, "90%": 77}, "percent_of_heat_by_frequency_cm-1": {"0 to 20": 18, "20 to 30": 12, "30 to 40": 24, "40 to 50": 10, "50 to 60": 13, "60 to 70": 9, "70 to 80": 4, "80 to 90": 3, "90 to 100": 3, "over 100": 3}, "percent_of_heat_by_branch": {"1": 7, "2": 10, "3": 5, "4": 7, "5": 7, "6": 4, "7 to 60": 60}, "modes_that_carry_the_most_heat": [{"branch": 7, "at": "q = (1/11, 0, 0)", "equivalent_wavevectors": 6, "frequency_cm-1": 31, "speed_km_per_s": 3.8, "lifetime_ps": 90, "percent_of_heat": 4.4}, {"branch": 5, "at": "q = (0, 0, 1/3)", "equivalent_wavevectors": 2, "frequency_cm-1": 13, "speed_km_per_s": 4.2, "lifetime_ps": 640, "percent_of_heat": 3.6}, {"branch": 8, "at": "q = (1/11, 0, 1/3)", "equivalent_wavevectors": 6, "frequency_cm-1": 33, "speed_km_per_s": 3.7, "lifetime_ps": 82, "percent_of_heat": 3.3}, {"branch": 8, "at": "q = (0, 1/11, 1/3)", "equivalent_wavevectors": 6, "frequency_cm-1": 33, "speed_km_per_s": 3.6, "lifetime_ps": 72, "percent_of_heat": 2.7}, {"branch": 2, "at": "q = (1/11, 0, 0)", "equivalent_wavevectors": 6, "frequency_cm-1": 14, "speed_km_per_s": 1.8, "lifetime_ps": 240, "percent_of_heat": 2.6}, {"branch": 10, "at": "q = (0, 0, 1/3)", "equivalent_wavevectors": 2, "frequency_cm-1": 26, "speed_km_per_s": 4.1, "lifetime_ps": 220, "percent_of_heat": 2.0}, {"branch": 2, "at": "q = (1/11, 0, 1/3)", "equivalent_wavevectors": 6, "frequency_cm-1": 15, "speed_km_per_s": 1.7, "lifetime_ps": 190, "percent_of_heat": 1.6}, {"branch": 1, "at": "q = (1/11, 0, 0)", "equivalent_wavevectors": 6, "frequency_cm-1": 14, "speed_km_per_s": 1.7, "lifetime_ps": 150, "percent_of_heat": 1.4}], "heat_capacity_weighted_anharmonic_linewidth_percent_of_frequency": 1.1, "cubic_forces_at_classical_thermal_displacements_percent_of_harmonic": 23, "four_phonon_percent_of_heat_carrying_phonons_scattering": 16, "tunnelling_percent_of_conductivity": 2}, "ground_state": {"method": "r²SCAN+rVV10", "program": "dft", "energy_above_hull_meV_per_atom": 19, "magnetic_order": "none"}, "notes_on_the_results": {"notes": ["The conductivity would be 22% higher without four-phonon scattering, and 2% lower in the relaxation-time approximation.", "Our own correction for the longest sound waves, which phono3py's mesh samples poorly, gives 7% of the conductivity.", "Tunnelling isn't calculated again for the mean values without four-phonon scattering, with one isotope of each element and in grains, but is held at 0.12 W/(m K).", "By the fitted force constants, the lowest optical mode at Γ is 15 cm⁻¹, moving the atoms mostly perpendicular to c, with 69% of its kinetic energy on Te (19% on Te7 and 16% on Te1), 17% on Mg and 14% on Se; and the lowest mode of the waves that double the cell, at A, is 8 cm⁻¹, moving the atoms mostly perpendicular to c, with 62% of its kinetic energy on Te (18% on Te1 and 14% on Te2), 20% on Se and 18% on Mg. Under 40 cm⁻¹ the fit can be off by tens of cm⁻¹, and can hide a weak instability.", "In its harmonic spectrum, by frozen waves, a mode at Γ or on the zone's boundary is too soft, beside the calculation's noise, to be sure of its frequency or that it's real."]}, "run_times": {"this_property": ["Drawing of randomly displaced supercells: 2 s on 4 vCPUs (AMD EPYC).", "r²SCAN+rVV10 single point, 74 runs: from 27 s (80 atoms, 4 k-points) to 90 s (100 atoms, 6 k-points) on 16 vCPUs (AMD EPYC), summing to 55 min.", "r²SCAN DFPT permittivity and Born charges with their ground state (20 atoms, 36 k-points, further k-points of its own for the field's response): 88 s on 16 vCPUs (AMD EPYC).", "phono3py and FourPhonon, phonon Boltzmann transport with three-phonon scattering and randomly sampled four-phonon processes, after a fit of force constants to given forces (20 atoms, 363 three-phonon q-points): 6.3 min on 16 vCPUs (Intel Xeon).", "Together these used 17 vCPU-hours."]}}